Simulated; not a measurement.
{"formula": "HfTi4Mn5", "space_group": "P4/mmm", "property": "orbital make-up of the electronic states", "method": {"name": "r²SCAN, with Löwdin's projections of the states", "program": "our DFT code", "known_error": "In our tests on 61 crystals, our DFT code and VASP agreed within 0.05 eV on a centre and 1 point on a share nine times in ten, but another choice of orbitals often changes a share by 10 to 60% of itself, and typically moves a centre by 0.1 eV, or by 0.3 for an early metal's d and 0.7 for a metal's p."}, "notes": ["Our DFT code projects the states on free atoms' orbitals, made orthogonal by Löwdin's method, and our own script averages over energy, so counts and shares are approximate.", "A shell's centre is the mean energy of the middle 80% of its filled states, over all its element's atoms, and its marks are the means around their 10% and 90% points. Its count includes its share of the bonds, so a formally empty shell has one too.", "Energies are from the Fermi level, and states are counted down to −12 eV, or −17 for Hf 5d and Ti 3d. A shell may have gaps between its marks, so its centre is a mean and needn't be a level. Weight in a distant band can pull a mark far out, and the centre too.", "Densities of states are of both spins, and are converged to about 5%, except beside narrow peaks and in dips. Those at the Fermi level are averaged over about 0.1 eV, so beside a steep edge they take in its tail.", "The rest of the states lies in shells that aren't named, such as most elements' outer s, or in no orbital, as between the atoms. Most metals' empty p shells aren't projected on, so their neighbours' counts and shares take in part of that weight.", "These states are calculated without spin–orbit coupling, which would split Hf 5d.", "The remaining notes are on the crystal's structure and ground state.", "r²SCAN can give a metal moments that are too large, or that the real one lacks, and can choose the wrong order.", "r²SCAN's large moments on Mn made several metals' volumes over 5% too large in our tests."], "structure": {"cell": {"a": 3.053, "c": 16.1}, "sites": [["Hf", "1a", 0, 0, 0], ["Ti", "2g", 0, 0, 0.2192], ["Ti", "2g", 0, 0, 0.4018], ["Mn", "1d", 0.5, 0.5, 0.5], ["Mn", "2h", 0.5, 0.5, 0.1194], ["Mn", "2h", 0.5, 0.5, 0.3107]], "relaxed_in": "r²SCAN", "starting_structure": "a calculated one from the Alexandria database"}, "values": {"filled_shells": {"Hf 5d": {"electrons_per_atom": 3.3, "centre_eV": -2.04, "lower_mark_eV": -4.0, "upper_mark_eV": -0.4}, "Ti 3d": {"electrons_per_atom": 3.0, "centre_eV": -1.7, "lower_mark_eV": -3.3, "upper_mark_eV": -0.4}, "Mn 3d": {"electrons_per_atom": 5.8, "centre_eV": -2.15, "lower_mark_eV": -3.4, "upper_mark_eV": -0.6}}, "states_at_the_fermi_level_per_eV_per_atom": 0.95, "mean_states_per_eV_per_atom_in_ranges_from_the_fermi_level": {"−1.5 to 0 eV": 1.11, "−0.3 to 0 eV": 1.07, "0 to 0.3 eV": 0.85, "0 to 1.5 eV": 0.85}, "shares_at_the_fermi_level_percent": {"Mn 3d": 43, "Ti 3d": 32, "Hf 5d": 8, "the rest": 17}, "states_at_the_fermi_level_per_eV_per_atom_of_its_element": {"Hf 5d": 0.75, "Ti 3d": 0.75, "Mn 3d": 0.82}}, "ground_state": {"method": "r²SCAN", "program": "our DFT code", "energy_above_hull_meV_per_atom": 34, "magnetic_order": "ferrimagnetic"}, "notes_on_the_results": {"notes": ["Within 1.5 eV of the Fermi level the density of states, per eV and atom and averaged over about 0.1 eV, is highest (1.36) at the lower end of that range. Within 1.5 eV of the Fermi level it is lowest (0.74) at +1.05 eV."]}, "run_times": {"this_property": ["Our DFT code, r²SCAN single point with density of states (10 atoms, 432 k-points, 1,764-point k-mesh for the density of states, spin-polarised): 58 s on 16 vCPUs (AMD EPYC)."]}}